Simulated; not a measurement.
{"formula": "C12H20N2NiO12", "space_group": "P-1", "property": "Bader charges", "method": {"name": "r²SCAN+U+rVV10 (U = 2.4 eV on Ni), with Bader's analysis of the density", "program": "our DFT code", "known_error": "In our tests on over 100 crystals, our DFT code's and VASP's mean charges of an element differed by 0.01 e in the median, and by about 0.3 e at most, in perchlorates, where our DFT code's match a calculation with all the electrons."}, "notes": ["Sites are numbered by element in the order of the structure's list, and are given only where an element's atoms differ by 0.05 e or more.", "A Bader charge is not an oxidation state: in a salt it's usually smaller, and in an alloy it also counts how the atoms share the space.", "Our own script averages the atoms' charges, and gives any maximum of the density on a bond between two like atoms of a non-metal or metalloid to those atoms.", "The remaining notes are on the crystal's structure and ground state.", "In our tests on oxides of divalent Mn or Ni, the gap in r²SCAN with a U was mostly too narrow, by up to 1.8 eV.", "r²SCAN+U+rVV10 can choose the wrong magnetic order, or give one to a crystal that really has none."], "caution": "The crystal's structure or ground state is in some doubt; see the notes after the results.", "values": {"mean_charges_e": {"N": -1.35, "H": 0.47, "Ni": 1.43, "C": 0.6, "O": -1.28}, "charges_of_unlike_sites_e": {"H1": 0.16, "H2": 0.52, "H3": 0.65, "H4": 0.65, "H5": 0.64, "H6": 0.64, "H7": 0.64, "H8": 0.64, "H9": 0.08, "H10": 0.1, "C1": 0.47, "C2": 1.75, "C3": 0.04, "C4": 1.33, "C5": -0.02, "C6": 0.0}, "mean_basin_volumes_Å3": {"N": 13.6, "H": 2.8, "Ni": 8.8, "C": 8.3, "O": 16.5}}, "structure": {"cell": {"a": 6.245, "b": 6.957, "c": 10.613, "alpha": 101.79, "beta": 96.65, "gamma": 116.63}, "sites": [["N", "2i", 0.1595, 0.7435, 0.2699], ["H", "2i", 0.0205, 0.1699, 0.5963], ["H", "2i", 0.0487, 0.7539, 0.1946], ["H", "2i", 0.1332, 0.1737, 0.2517], ["H", "2i", 0.2481, 0.8227, 0.8627], ["H", "2i", 0.2527, 0.407, 1.0039], ["H", "2i", 0.2768, 0.7969, 1.0107], ["H", "2i", 0.3507, 0.2827, 0.9043], ["H", "2i", 0.3829, 0.1818, 0.2195], ["H", "2i", 0.3933, 0.389, 0.679], ["H", "2i", 0.4591, 0.3183, 0.4518], ["Ni", "1a", 0, 0, 0], ["C", "2i", 0.1163, 0.7775, 0.3915], ["C", "2i", 0.1951, 0.7954, 0.6283], ["C", "2i", 0.2485, 0.7553, 0.4947], ["C", "2i", 0.3359, 0.6883, 0.2388], ["C", "2i", 0.4308, 0.6972, 0.4683], ["C", "2i", 0.4726, 0.6624, 0.3437], ["O", "2i", 0.0277, 0.8467, 0.6386], ["O", "2i", 0.1989, 0.2727, 0.9292], ["O", "2i", 0.2038, 0.8506, 0.9495], ["O", "2i", 0.2284, 0.1762, 0.1824], ["O", "2i", 0.3213, 0.7747, 0.722], ["O", "2i", 0.3664, 0.668, 0.1215]], "relaxed_in": "r²SCAN+U+rVV10 (U = 2.4 eV on Ni)", "starting_structure": "a measured one from the Crystallography Open Database"}, "ground_state": {"method": "r²SCAN+U+rVV10", "program": "our DFT code", "energy_above_hull_meV_per_atom": 104, "magnetic_order": "ferromagnetic", "kind_of_order_is_decided_in_this_method": false}, "notes_on_the_results": {"notes": ["The remaining notes are on the crystal's structure and ground state.", "The magnetic order is undecided, since the lowest states are too close to rank with confidence."]}, "run_times": {"this_property": ["Our DFT code, r²SCAN+U+rVV10 single point with Bader charges (47 atoms, 126 k-points, spin-polarised): 63 s on 16 vCPUs (AMD EPYC)."]}}